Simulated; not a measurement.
{"formula": "Na3SrEu2Sb3", "space_group": "Amm2", "property": "Mössbauer parameters", "of": {"nucleus": "151Eu"}, "method": {"name": "r²SCAN+rVV10", "program": "dft", "known_error": "In our tests its isomer shifts missed 26 measured ones by 1.3 mm/s on average, of a range of 14."}, "notes": ["The parameters are for atoms at rest. Velocities are for the γ ray of 21.54 keV. The coupling is eQVzz, for the ground level's tabulated quadrupole moment Q of +903 mb (Stone, IAEA, INDC(NDS)-0833, 2021).", "The isomer shift is against EuF₃, from the density at the nucleus by a straight line that is fitted to the measured shifts of 26 sites. It spreads the shifts of Eu(II) about half as widely again as they are measured. For Eu(III) it has held only in oxides and a fluoride. Beside Cl and Br, r²SCAN left that ion partly divalent, and its shift 4 mm/s too low. We haven't compared this nucleus's calculated couplings with measured ones.", "Spin–orbit coupling is left out, which can move the gradients at and beside Eu and Sb. In our tests it moved some heavy elements' by next to nothing, and Bi's in Bi₂Se₃ by over half.", "The gradients are those of the magnetic state, whose order, uneven filling of the orbitals or slight distortion can give a site a gradient or an asymmetry that the structure's symmetry forbids.", "In a metal, Eu that is really trivalent or of intermediate valence can come out too nearly divalent, with a shift that is several mm/s too low.", "The remaining notes are on the crystal's structure and ground state.", "r²SCAN can make the volume of a compound of divalent Eu 5% too small."], "caution": "The crystal's structure or ground state is in some doubt; see the notes after the results.", "values": {"sites": {"Eu": {"isomer_shift_mm_per_s": -11.5, "quadrupole_coupling_mm_per_s": 12.85, "Vzz_1e21_V_per_m2": 10.2, "asymmetry": 0.05, "Vzz_axis": "towards a neighbouring Sb"}}}, "structure": {"cell": {"a": 4.808, "b": 14.127, "c": 8.09}, "sites": [["Na", "2a", 0, 0, 0], ["Na", "4d", 0, 0.1207, 0.3628], ["Sr", "2b", 0.5, 0, 0.6631], ["Eu", "4e", 0.5, 0.2088, 0.0351], ["Sb", "2b", 0.5, 0, 0.2379], ["Sb", "4d", 0, 0.1687, 0.744]], "relaxed_in": "r²SCAN+rVV10", "starting_structure": "a calculated one from the Open Quantum Materials Database"}, "ground_state": {"method": "r²SCAN+rVV10", "program": "dft", "energy_above_hull_meV_per_atom": 1, "magnetic_order": "ferromagnetic", "kind_of_order_is_decided_in_this_method": false}, "notes_on_the_results": {"notes": ["No hyperfine field is given, since in our tests at Eu and Gd its contact part was 3 to 8 times the whole measured field.", "The remaining notes are on the crystal's structure and ground state.", "The magnetic order is undecided, since the lowest states are too close to rank with confidence.", "r²SCAN puts europium's filled 4f states too high, which often closes a gap, and then makes its magnetic order unreliable. In that functional the crystal's electrons nearly fill whole bands, so the real one may well be a semiconductor.", "Spin–orbit coupling takes the ground state's density of states at the Fermi level from 0.01 to 0.08 per eV per atom.", "r²SCAN+rVV10 can choose the wrong magnetic order in a metal."]}, "run_times": {"this_property": ["r²SCAN+rVV10 single point with electric field gradients, 2 runs (9 atoms, spin-polarised): 65 s (704 k-points) and 3.8 min (1,440 k-points) on 16 vCPUs."]}}